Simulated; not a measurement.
{"formula": "CuAlGeTe4", "space_group": "I-4", "property": "second-order optical susceptibility", "method": {"name": "r²SCAN perturbation theory to third order, for the electrons at low frequency with the ions held, on the structure from r²SCAN+rVV10", "program": "The DFT code, with our own scripts for the figures over directions", "known_error": "In our tests on CdTe, ZnGeP₂, GaAs and ZnO, whose gaps in r²SCAN are under 1.5 eV, the largest entries were 1.2, 1.2, 1.35 and 3.2 times those measured with infrared light (ZnO's by Zu et al., arXiv:2304.14532), and a smaller entry was far rougher."}, "notes": ["The response has local fields but no excitons, and keeps r²SCAN's own gap, which is about 0.4 eV on its k-mesh, though a mesh can miss the band edges.", "d is half of χ⁽²⁾, in Voigt's notation with x, y and z along a, b and c. Symmetry, and Kleinman's at low frequency, gives the entries that aren't listed, and all change sign in the inverted crystal.", "A powder's d is Kurtz and Perry's root mean square over orientations, which ignores phase matching. The largest d is a size, without its sign.", "Copper's filled 3d levels lie too high in r²SCAN, which often makes the gap far too narrow, so the electrons' response may be several times too large.", "If spin–orbit coupling, which this response leaves out, makes the real gap narrower than r²SCAN's is without it, the electrons' response is probably larger, and if it closes or inverts the gap these values don't hold.", "The remaining notes are on the crystal's structure and ground state.", "r²SCAN+rVV10 puts Cu's and Ag's filled d levels too high, so such a compound's gap is typically 0.6 to 1.1 eV too narrow, and can close.", "With spin–orbit coupling a gap in r²SCAN+rVV10 is usually too narrow, so it needn't be nearer the real one than the gap without."], "structure": {"cell": {"a": 5.917, "c": 11.634}, "sites": [["Cu", "2a", 0, 0, 0], ["Al", "2c", 0, 0.5, 0.25], ["Ge", "2b", 0, 0, 0.5], ["Te", "8g", 0.2287, 0.2659, 0.8679]], "relaxed_in": "r²SCAN+rVV10", "starting_structure": "a calculated one, made by putting other elements into a structure from the Materials Project or the Crystallography Open Database and relaxing it with the learned potential PET-OMat"}, "values": {"powder_d_pm_per_V": 226, "largest_d_with_pump_and_harmonic_polarised_alike_pm_per_V": 309, "light_polarised_for_that_d": "at θ = 55° from z and φ = 36° from x", "d_pm_per_V": {"d14": -256, "d31": -80.7}, "refractive_indices_for_light_polarised": {"across c": 3.474, "along c": 3.42}, "miller_ratio_pm_per_V": 0.173}, "ground_state": {"method": "r²SCAN+rVV10", "program": "dft", "energy_above_hull_meV_per_atom": 0, "magnetic_order": "none"}, "notes_on_the_results": {"notes": ["Miller's ratio is the powder's d over the cube of the mean linear susceptibility. The run bounds its own numerical error at 0.14 pm/V in an entry of d."]}, "run_times": {"this_property": ["r²SCAN DFPT Raman tensors and χ⁽²⁾ with their ground state (7 atoms, 4×4×4 k-mesh, 9×9×9 k-mesh for the density and further k-points of its own for the field's response): 18 min on 16 vCPUs (AMD EPYC)."]}}